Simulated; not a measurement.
{"formula": "SrMg3TiN4", "space_group": "I4_1/a", "property": "point defect", "of": {"defect": "Li on Mg's site", "site": ["Mg", "16f", 0.023, 0.4083, 0.5596]}, "method": {"name": "HSE06 supercell at one k-point, with the atoms held where r²SCAN left them after a search in PBEsol, and corrected for its size", "program": "VASP 6.6.1, with our DFT code for the band gap and the permittivities, and pydefect 0.10.1 for the correction", "known_error": "Only two deep acceptors' levels were checked, which were 0.06 and 0.13 eV deeper than measured; it binds localised holes less deeply than our study in r²SCAN, by up to 2 eV in the widest gaps."}, "notes": ["Charges from +1 to −1 were calculated, in a supercell of 72 atoms whose images lie 10.8 Å apart. There, at one mean-value k-point, away from Γ, VASP relaxed twelve defect structures with PBEsol, and then, with r²SCAN, the best at each charge that the defect held. A relaxation stops, often at its first step in the second functional, once it is predicted to gain under 4 meV more in the first or 8 meV in the second, and that gain is counted. One that runs out of steps may have up to 50 meV left. The size correction (after Kumagai and Oba) uses a static permittivity of 15 to 22 by axis. Of three sites it is on the one that is lowest at a charge of −1, by 0.13 and 0.18 eV in PBEsol. Its other charges were started only there, and on another site its levels may differ.", "Only the nearest neighbours are listed, so longer bonds may be left out.", "The remaining notes are on the crystal's structure and ground state.", "The gap in r²SCAN is typically 20 to 30% too narrow, by our tests."], "caution": "Some of these results are doubtful; see the notes after them.", "structure": {"origin_choice": 2, "cell": {"a": 11.845, "c": 13.731}, "sites": [["Sr", "16f", 0.2446, 0.0042, 0.3155], ["Mg", "16f", 0.0158, 0.4021, 0.8177], ["Mg", "16f", 0.023, 0.4083, 0.5596], ["Mg", "16f", 0.0237, 0.4078, 0.0626], ["Ti", "16f", 0.0273, 0.4205, 0.31], ["N", "16f", 0.0631, 0.0862, 0.4276], ["N", "16f", 0.0657, 0.0787, 0.1943], ["N", "16f", 0.0758, 0.0759, 0.6864], ["N", "16f", 0.0848, 0.0837, 0.9422]], "relaxed_in": "r²SCAN", "starting_structure": "a guess, made by putting other elements into another crystal's structure, and relaxing or resizing it with learned potentials"}, "values": {"host_band_gap_eV": 3.59, "stable_charges": [0, -1], "further_charges_may_be_stable": true, "transition_levels": [{"charges": "0/-1", "above_valence_band_eV": 0.38, "below_conduction_band_eV": 3.21}]}, "ground_state": {"method": "r²SCAN", "program": "our DFT code", "energy_above_hull_meV_per_atom": 0, "magnetic_order": "none"}, "notes_on_the_results": {"notes": ["VASP then ran HSE06 on three of the defect's structures and on the perfect cell, with the atoms held. Those are the states that were stable in r²SCAN or might become so, and the hybrid hasn't tested any other charge. The valence-band top is the perfect cell's highest level, moved by r²SCAN's step from its k-point to the true top, and the gap of 3.6 eV is HSE06's by our DFT code.", "As the Fermi level rises through the gap, the defect's charge goes from 0 to −1. (0/−1) lies 0.38 eV above the valence-band top and 3.21 eV below the conduction-band bottom. No positive state was found to be stable in the gap (but no starting structure put a second hole into the first one's distortion).", "Counting from the valence-band top, the study from r²SCAN's energies, in the same gap, has (0/−1) at 0.52 eV. That study's energy at a charge of 0 isn't plain r²SCAN's, whose self-interaction tends to spread a carrier. The trapped hole's energy is taken from its orbital, as calculated in the same structure without that carrier.", "At a charge of −1, it has 4 N at 2.07 to 2.17 Å, where Mg had 4 N at 2.04 to 2.17 Å. At a charge of 0, with one unpaired electron and 62% of the atoms' spin on two N and one Ti, it has 4 N at 2.02 to 2.31 Å, where Mg had 4 N at 2.04 to 2.17 Å.", "With self-interaction taken out, the study in r²SCAN traps a hole 0.52 eV from the valence-band top, at a charge of 0. Methods can differ by half an eV or more on such a carrier, even on one structure.", "HSE06 often makes so wide a gap too narrow, by a few tenths of an eV or, in the widest, by over 2 eV, so levels may lie further from one edge or both than is given, and one just inside the true gap may be missed."]}, "run_times": {"this_property": ["Our DFT code, r²SCAN single point (72 atoms, 16 k-points): 14 s on 16 vCPUs (Intel Xeon).", "Our DFT code, HSE06 single point with band energies (72 atoms, 2×2×2 k-mesh, bands at 2 k-points): 4.5 min on 32 vCPUs (Intel Xeon).", "Our DFT code, r²SCAN single point with band energies (72 atoms, 3×3×3 k-mesh, bands at 4 k-points): 13 s on 16 vCPUs (AMD EPYC).", "Our DFT code, r²SCAN DFPT Γ-point phonons, permittivity and Born charges with their ground state (72 atoms, 16 k-points, further k-points of its own for the field's response): 10 min on 16 vCPUs (Intel Xeon).", "pydefect, finite-size charge corrections, 21 runs: 2 to 3 s each on 4 vCPUs, summing to 44 s.", "Its runs, timed or not, include those on the perfect crystal, and the semilocal search for the defect's structures."]}}